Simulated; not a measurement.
{"fragment": "SiC", "formula": "SiC", "face": "γ-TiAl(110)", "about": "Part of a survey of atoms and small clusters of C, B, Si and P, some with N or O, which a precursor or co-reactant might leave in the thermal atomic layer deposition of TiAl on itself. The slab was cut from the crystal at rev-vdW-DF2's lattice (a = 2.808, c = 4.064 Å), and is 8.4 Å thick, with its lowest 57% of atoms held and Al outermost. Its indices are those of the usual four-atom cell, whose a is √2 times that one. In rev-vdW-DF2 it had the lowest surface energy, by only 1 to 3%, of 8 endings of 5 low-index faces that aren't polar, each in its smallest cell, at chemical potentials midway between those of the film's equilibria with its two neighbouring solids. In rev-vdW-DF2's tests of this slab with Cl, CO and an adatom, a finer k-mesh than the energies' moved an energy of adsorption by up to 0.02 eV (1.3%), a wider cell (where the site was the same) by 0.02 eV (1.4%), and more held layers by 0.09 eV (6.0%), where the percentages are of those energies' mean size. The film is taken to be this form of the crystal, though it may grow in another, or be amorphous. The clean slab has no moment in rev-vdW-DF2, but r²SCAN+rVV10 has a magnetic state that is 5 meV an atom lower, which isn't used.", "method": "Plane-wave PAW DFT. rev-vdW-DF2 made the structures and vibrations, from starts that learned potentials proposed, and r²SCAN+rVV10, optB88-vdW and RPBE are single points on those structures. optB88-vdW is close kin to rev-vdW-DF2, so their agreement shows little, and RPBE has no dispersion, so it binds large fragments too weakly. A star marks what is adsorbed. Each fragment is alone in its cell on a clean face, where a film that grows is crowded and rough. Energies are electronic, with no zero-point energy unless they say so. The slab is Al48Ti36, with its lowest 48 atoms held, in a cell of 1.37 nm² by 22.5 Å, with a dipole correction. Its k-mesh is 2×2 shifted for structures and 3×3 for energies, which are extrapolated from a Gaussian smearing of 0.2 eV. Each energy had a search for lower electronic states. rev-vdW-DF2's also tested for a magnet, and the other methods have spin only where it found one. Free molecules and solids were relaxed in rev-vdW-DF2 too, in cells and meshes of their own, and each method has one cutoff for them and the slab. Atoms count as bonded within 1.22 times the sum of their covalent radii plus 0.1 Å, and hollows of different stacking aren't told apart. Wavenumbers are with the slab held still, so by the reduced mass the stretch of a bond to one of its atoms is too low, by up to about half where that atom is much the lighter.", "search": "The learned potential PET-MAD relaxed 40 starts, which were made by docking it at random sites. It then tried 16 changes to the lowest. Another learned potential relaxed 48 more starts. DFT relaxed 2 of the proposed structures.", "known_errors": ["Against 9 binding energies of H, O and small molecules on Ru, Rh and Ir, derived from measurements, the mean absolute error was 0.33 eV (29% of the mean size) in rev-vdW-DF2, 0.49 (43%) in r²SCAN+rVV10, 0.33 (29%) in optB88-vdW and 0.29 (25%) in RPBE. In rev-vdW-DF2, all of them were too strong. RPBE's error is mostly that of NH₃ and two alkanes, which it binds too weakly or not at all. In rev-vdW-DF2, 7 differences between them of over 0.2 eV (0.61 on average) were 25% off, and 100% had the right sign. So rev-vdW-DF2 missed our pass mark (0.2 eV and 25%, with differences under 50% off and 85% right in sign). Trends between faces are barely tested. No measured case had a halogen, a precursor or a large ligand, or was on Mo or a compound.", "No measured case had B, Si, P, a bare cluster or a C–C scission, and the error in an energy of formation grows with each atom.", "A random 75 early fragments were searched again, about three times as hard and from another seed. In rev-vdW-DF2 that found a state over 0.1 eV lower (3% of a mean formation energy) in 6 of them, by at most 0.8 eV. The larger ones among them had had about 50 to 65 starts on PET-MAD, where later ones have 112."], "formation_energy_eV": {"reaction": "CH4(g) + SiH4(g) → SiC* + 4 H2(g)", "rev-vdW-DF2": 0.47, "r²SCAN+rVV10": 0.65, "optB88-vdW": 0.54, "RPBE": 1.06, "range": "0.59 eV, 87% of their mean size (0.18 eV without RPBE)", "signs": "agree"}, "in_rev-vdW-DF2": {"bonded": "C to 2 Al and 2 Ti; Si to 4 Al and 2 Ti", "bonds_to_the_slab_Å": {"C1–Al(s)": [2.06, 2.06], "C1–Ti(s)": [2.08, 2.12], "Si2–Al(s)": [2.54, 2.54, 2.96, 2.97], "Si2–Ti(s)": [2.66, 3.15]}, "own_bonds_Å": {"C1–Si2": 1.93}, "bader_charge_e": -2.88, "bader_charges_e": {"C1": -2.49, "Si2": -0.38}, "work_function_eV": {"clean": 4.29, "with_it": 4.39}, "d_band_centre_of_the_bonded_atoms_when_clean_eV": 1.13, "largest_move_of_a_slab_atom_Å": 0.26, "wavenumbers_cm-1": "168 250 256 438 559 626", "poses_and_their_eV_above_it_on_the_structures_mesh": [["C to 2 Al and 2 Ti; Si to 4 Al and 2 Ti", 0.0], ["C to 2 Al and 1 Ti; Si to 2 Al and 1 Ti", 1.13]], "structure_Å": "C1 0.00 0.00 0.17; Si2 0.00 -1.72 1.03; Ti(s) 0.00 -1.21 -1.58; Ti(s) -0.01 1.57 -1.19; Al(s) 2.05 0.20 0.10; Al(s) -2.05 0.21 0.10; Ti(s) 0.00 -3.91 -1.24; Al(s) 2.19 -2.60 0.10; Al(s) -2.19 -2.60 0.10"}, "run_times": ["a search for a fragment's poses with the learned potential PET-MAD (86 atoms): 169 s on 16 vCPUs (AMD EPYC).", "relaxations with a learned potential, and not DFT (86 atoms): 3 s on one shared H100.", "rev-vdW-DF2 relaxation of a slab, 3 runs (84 to 86 atoms): 24 to 49 s each on 16 vCPUs (AMD EPYC).", "rev-vdW-DF2 single point on a slab, with a search for lower electronic states, 3 runs (84 to 86 atoms): 16 to 269 s each on 16 vCPUs (AMD EPYC).", "r²SCAN+rVV10 single point on a slab, with a search for lower electronic states, 2 runs (84 to 86 atoms): 80 to 287 s each on 16 vCPUs (AMD EPYC, Intel Xeon).", "optB88-vdW single point on a slab, with a search for lower electronic states, 2 runs (84 to 86 atoms): 35 to 236 s each on 16 vCPUs (AMD EPYC, Intel Xeon).", "RPBE single point on a slab, with a search for lower electronic states, 2 runs (84 to 86 atoms): 23 to 34 s each on 16 vCPUs (AMD EPYC).", "rev-vdW-DF2 force constants of an adsorbate by finite differences in the DFT code (86 atoms): 362 s on 16 vCPUs (Intel Xeon)."]}